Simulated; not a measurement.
{"formula": "Mg3HgS4", "space_group": "Pmn2_1", "property": "electric field gradients and quadrupole couplings", "method": {"name": "r²SCAN", "program": "dft", "known_error": "These runs use's own PAW data, which differ from the ground state's."}, "notes": ["The gradients are for atoms at rest. Vzz is the tensor's principal value of largest size. A coupling is the size of eQVzz/h, for the isotope's tabulated quadrupole moment Q (Stone, IAEA, INDC(NDS)-0833, 2021). A site's number counts its element's sites in the structure's order.", "Spin–orbit coupling is left out, which can move the gradients at and beside Hg. In our tests it moved some heavy elements' by next to nothing, and Bi's in Bi₂Se₃ by over half.", "We haven't compared a gradient at Hg with measurement, so the known error doesn't cover it.", "The remaining notes are on the crystal's structure and ground state.", "The gap in r²SCAN is typically 20 to 30% too narrow, by our tests."], "caution": "Some of these results are doubtful; see the notes after them.", "structure": {"cell": {"a": 8.113, "b": 7.028, "c": 6.586}, "sites": [["Mg", "2a", 0, 0.1688, 0], ["Mg", "4b", 0.2501, 0.6664, 0.0005], ["Hg", "2a", 0, 0.8333, 0.4975], ["S", "2a", 0, 0.1788, 0.6276], ["S", "2a", 0, 0.8354, 0.1065], ["S", "4b", 0.2414, 0.3391, 0.1281]], "relaxed_in": "r²SCAN", "starting_structure": "a calculated one from the Alexandria database"}, "values": {"sites": {"Mg1": {"Vzz_1e21_V_per_m2": -0.26, "asymmetry": 0.01, "isotope": "25Mg", "quadrupole_coupling_size_MHz": 1.23, "highest_NQR_line_MHz": 0.37}, "Mg2": {"Vzz_1e21_V_per_m2": -0.146, "asymmetry": 0.85, "isotope": "25Mg", "quadrupole_coupling_size_MHz": 0.704, "highest_NQR_line_MHz": 0.191}, "Hg": {"Vzz_1e21_V_per_m2": 0.49, "asymmetry": 0.66, "Vzz_axis": "at 17° to its shortest bond (to S)", "isotope": "201Hg", "quadrupole_coupling_size_MHz": 4.55, "highest_NQR_line_MHz": 2.43}, "S1": {"Vzz_1e21_V_per_m2": 6.0, "asymmetry": 0.03, "isotope": "33S", "quadrupole_coupling_size_MHz": 10.1, "highest_NQR_line_MHz": 5.04}, "S2": {"Vzz_1e21_V_per_m2": 5.95, "asymmetry": 0.03, "isotope": "33S", "quadrupole_coupling_size_MHz": 9.99, "highest_NQR_line_MHz": 4.99}, "S3": {"Vzz_1e21_V_per_m2": 6.17, "asymmetry": 0.02, "isotope": "33S", "quadrupole_coupling_size_MHz": 10.4, "highest_NQR_line_MHz": 5.18}}}, "ground_state": {"method": "r²SCAN", "program": "dft", "energy_above_hull_meV_per_atom": 29, "magnetic_order": "none"}, "notes_on_the_results": {"notes": ["Where the asymmetry is near 1, Vzz's sign and axis say little."]}, "run_times": {"this_property": ["r²SCAN single point with electric field gradients (16 atoms, 120 k-points): 63 s on 4 vCPUs (Intel Xeon)."]}}